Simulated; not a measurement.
{"formula": "Pb(SeO3)2", "space_group": "P2_1/c", "property": "spin–orbit splittings at the band edges", "method": {"name": "r²SCAN with spin–orbit coupling", "program": "dft", "known_error": "In our tests on 11 semiconductors with no atom heavier than tellurium, r²SCAN's split-off energies were typically 5% under the measured ones (in Carrier and Wei, arXiv:cond-mat/0403409), while its gaps are usually too narrow, and its spin splittings have had only one test against measurement (Sakano et al., arXiv:1205.3005)."}, "notes": ["The bands, and so the gap, were made self-consistent with spin–orbit coupling, with no atom moved.", "The crystal has an inversion, which with time reversal keeps every level twofold, so no band's spins are split.", "Coordinates of k are in the reciprocal axes of the conventional cell.", "The remaining notes are on the crystal's structure and ground state.", "The gap in r²SCAN is typically 20 to 30% too narrow, by our tests."], "values": {"r²SCAN_gap_without_the_coupling_eV": 1.88, "r²SCAN_gap_with_the_coupling_eV": 1.9, "valence_top_at": "Γ", "conduction_bottom_at": "near k = (0.31, 0, −0.65)", "valence_spin_splitting_meV": 0, "valence_spin_splitting_coefficient_α_eV_Å": 0, "conduction_spin_splitting_meV": 0, "conduction_spin_splitting_coefficient_α_eV_Å": 0}, "structure": {"cell": {"a": 4.866, "b": 8.874, "c": 7.18, "beta": 110.12}, "sites": [["Pb", "2a", 0, 0, 0], ["Se", "4e", 0.363, 0.1537, 0.6893], ["O", "4e", 0.0824, 0.062, 0.7308], ["O", "4e", 0.276, 0.1618, 0.2086], ["O", "4e", 0.3685, 0.6526, 0.58]], "relaxed_in": "r²SCAN", "starting_structure": "a calculated one from the Materials Project"}, "ground_state": {"method": "r²SCAN", "program": "dft", "energy_above_hull_meV_per_atom": 94, "magnetic_order": "none"}, "notes_on_the_results": {"notes": ["Without the coupling, neither edge is a threefold level that lies clear of the other bands, so no split-off energy is given."]}, "run_times": {"this_property": ["r²SCAN+SOC single point with band energies (18 atoms, 40 k-points, with a search for the band edges over many further k-points): 17 s on 16 vCPUs (AMD EPYC)."]}}